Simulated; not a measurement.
{"formula": "LiPdRhO4", "space_group": "Imma", "property": "relaxed structure and formation energy", "method": {"name": "r²SCAN", "program": "dft", "known_error": "On oxides and halides in our tests, it missed measured formation enthalpies by 0.07 eV per atom and volumes by 1% on average. Its competing phases and elements may have used any of our builds. Put on one zero, their energies agreed within 0.13 meV per atom in nine of ten, but about one magnetic run in fifty ended in another state."}, "notes": ["A learned potential took the relaxation's first steps, and DFT finished it. No distortion of lower symmetry was looked for, except any that an order of spins or orbitals brings, so the crystal may be unstable against one.", "The hull is built from a list of measured and predicted phases of these elements, in the same method. Most of those were relaxed by a learned potential and then loosely by DFT, which in a few left the potential's cell as it was.", "In our tests the cohesive energies of 22 transition metals missed by 0.4 eV per atom on average, and a compound carries its elements' errors in proportion.", "A label such as O1 counts that element's sites, in the structure's order.", "The formation energy is relative to bcc Li, fcc Pd (ferromagnetic in r²SCAN, unlike the real metal; the moments lower that metal by about 10 meV per Pd atom), fcc Rh and O₂ molecules.", "Our list of phases has no other structure of this formula, so none was compared."], "caution": "Some of these results are doubtful; see the notes after them.", "values": {"formation_energy_eV_per_atom": -1.105, "energy_above_hull_meV_per_atom": 14, "cohesive_energy_eV_per_atom": 4.32, "band_gap_eV": 0.47, "gap_is_direct": true, "least_direct_gap_eV": 0.47, "density_g_per_cm3": 6.01, "volume_Å3_per_atom": 11.06, "magnetic_order": "none", "dimensions_of_bonding": 3, "is_polar": false, "nearest_neighbours_Å": {"Li–O": 2.0, "Pd–O": 2.01, "Rh–O": 2.04}, "neighbours": {"Li": "4 O (2 at 2.00 and 2 at 2.06 Å) [LiO₄ tetrahedron]", "Pd": "6 O (2 at 2.01 and 4 at 2.03 Å) [PdO₆ octahedron, angles 84 to 96°]", "Rh": "6 O at 2.04 Å [RhO₆ octahedron, angles 83 to 97°]", "O1": "2 Pd at 2.03 Å, 1 Rh at 2.04 Å and 1 Li at 2.06 Å", "O2": "1 Li at 2.00 Å, 1 Pd at 2.01 Å and 2 Rh at 2.04 Å"}, "shortest_distances_of_other_pairs_Å": {"Pd–Pd": 3.01, "Pd–Rh": 3.01, "Rh–Rh": 3.02, "Li–Pd": 3.48, "Li–Rh": 3.52, "Li–Li": 3.63}, "lowest_mixture_of_other_formulas": [{"formula": "RhO2", "space_group": "P4_2/mnm", "share_of_atoms": 0.429, "formation_energy_eV_per_atom": -0.956, "structure_is_from": "the Materials Project"}, {"formula": "Li2PdO3", "space_group": "C2/m", "share_of_atoms": 0.343, "formation_energy_eV_per_atom": -1.443, "structure_is_from": "the Materials Project"}, {"formula": "LiPd3O4", "space_group": "P-43n", "share_of_atoms": 0.229, "formation_energy_eV_per_atom": -0.94, "structure_is_by_analogy": true}], "energy_above_that_mixture_meV_per_atom": 14}, "structure": {"cell": {"a": 6.021, "b": 6.042, "c": 8.512}, "sites": [["Li", "4e", 0, 0.25, 0.6185], ["Pd", "4c", 0.25, 0.25, 0.25], ["Rh", "4a", 0, 0, 0], ["O", "8h", 0, 0.0258, 0.2388], ["O", "8i", 0.2258, 0.25, 0.0143]], "relaxed_in": "r²SCAN", "before_relaxation": {"source": "a calculated one from the Alexandria database", "space_group": "Imma", "cell": {"a": 6.133, "b": 6.143, "c": 8.646}, "sites": [["Li", "4e", 0, 0.25, 0.6195], ["Pd", "4c", 0.25, 0.25, 0.25], ["Rh", "4a", 0, 0, 0], ["O", "8h", 0, 0.0255, 0.2375], ["O", "8i", 0.2229, 0.25, 0.0136]]}}, "notes_on_the_results": {"notes": ["With a gap as narrow as this crystal's, r²SCAN can put the wrong valley lowest, as it does in Ge.", "Through its 4 O, Li shares corners with 6 Pd and 6 Rh. Through its 6 O, Pd shares edges with 2 Pd and 4 Rh, and corners with 6 Li. Through its 6 O, Rh shares edges with 4 Pd and 2 Rh, and corners with 6 Li.", "No moments survive from a start with parallel spins.", "The band gap is direct, at the zone-boundary point k = (0, 0, 1). Here k is in the reciprocal axes of the conventional cell.", "In r²SCAN, a gap as narrow as this crystal's is often half the real one, or less."]}, "run_times": {"relaxation_and_ground_state": ["The learned potential PET-MAD, first guess at the structure, which DFT may not use (14 atoms): 11 s on 4 vCPUs (AMD EPYC).", "r²SCAN single point, 2 runs (14 atoms): 17 s (6×6×6 k-mesh) and 18 s (4×4×4 k-mesh, spin-polarised) on 4 vCPUs (Intel Xeon).", "r²SCAN relaxation (14 atoms, 5×5×5 k-mesh, 6 steps): 5 s on 16 vCPUs (AMD EPYC).", "r²SCAN single point with band energies (14 atoms, 5×5×5 k-mesh, bands at 153 k-points): 12 s on 16 vCPUs (Intel Xeon).", "r²SCAN single point with band energies, 2 runs (14 atoms, 5×5×5 k-mesh): 12 s (bands at 20 k-points) and 19 s (bands at 29 k-points) on 4 vCPUs (Intel Xeon).", "Together these used 9.7 vCPU-minutes."]}}